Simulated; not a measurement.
{"formula": "KAuNpSe3", "space_group": "Cmcm", "property": "magnetic ordering temperature, exchange couplings and magnons", "method": {"name": "r²SCAN linear response, with a classical Monte Carlo", "program": "The DFT code and UppASD 6.0.2", "known_error": "Our tests had too few crystals with such spins to give its error."}, "notes": ["These values belong to the calculated collinear order, which may well not be the real one, and another order would have others.", "The spins are turned slightly, with all the electrons free to relax, and the energy is mapped on E = −Σ J e·e over pairs of unit vectors, so a positive J favours parallel spins.", "The response is on a k-mesh of 324 points, with 132 empty bands and a smearing of 0.1 eV.", "The Curie–Weiss temperature is much rougher than an ordering temperature, and can have the wrong sign where couplings compete.", "With the same couplings, quantum spins S would have mean-field and Curie–Weiss temperatures (S + 1)/S times as large as these classical ones.", "The remaining notes are on the crystal's structure and ground state.", "A partly filled 5f shell has several states in r²SCAN, and a calculation can end in one that is up to 0.1 eV per atom above the lowest, with another gap and another ranking of the magnetic orders.", "The ground state's moments on neptunium are the spins alone, without the orbital moments that spin–orbit coupling brings. The real moments on neptunium, and their order, may be quite different, or they may vanish.", "r²SCAN puts the filled 5f levels of neptunium too high and the empty ones too low, so the real gap may be much wider than r²SCAN's.", "r²SCAN+rVV10 can choose the wrong magnetic order, or give one to a crystal that really has none."], "caution": "Some of these results are doubtful; see the notes after them.", "structure": {"cell": {"a": 4.169, "b": 14.374, "c": 10.67}, "sites": [["K", "4c", 0, 0.2492, 0.25], ["Au", "4c", 0, 0.5425, 0.25], ["Np", "4a", 0, 0, 0], ["Se", "4c", 0, 0.9276, 0.25], ["Se", "8f", 0, 0.3671, 0.5444]], "relaxed_in": "r²SCAN+rVV10", "starting_structure": "a calculated one from the Open Quantum Materials Database"}, "values": {"curie_temperature_K": null}, "ground_state": {"method": "r²SCAN+rVV10", "program": "dft", "energy_above_hull_meV_per_atom": 0, "magnetic_order": "ferromagnetic", "kind_of_order_is_decided_in_this_method": false}, "notes_on_the_results": {"notes": ["Because of the f moments of Np, none of the figures below is given as a value.", "In this calculation it is an insulator. Its spins are Np 3.00 μB, with what they induce around them. Spin–orbit coupling is left out, and the functional describes the f moments of Np badly, so what follows may be far from the truth.", "The chief couplings in meV, each with the first atom's number of such neighbours: Np–Np +4.40 (2 at 4.17 Å), +4.31 (2 at 5.33 Å), +0.27 (4 at 6.77 Å), −0.81 (2 at 8.34 Å), −0.20 (4 at 9.53 Å).", "All of one atom's couplings add up to: Np +16.2 meV. The model fades them out between 7 and 14 Å, and each sum is of the faded ones, though the chief couplings are given whole.", "Cooled in UppASD, the model ends in another collinear order, 0.68 meV per spin below this order. That gain is 7.7% of the cooled state's energy. In that state the Np–Np pairs at 9.19 Å that are parallel in this order have a mean cosine of −1.00, and the Np–Np pairs at 9.53 Å that are parallel in this order have a mean cosine of −1.00.", "In a classical Monte Carlo (UppASD) the cooled state orders at 38 K, against 68 K in mean field. That state isn't the collinear order that was calculated. The Curie–Weiss temperature is +63 K for these classical spins.", "In our tests this response put near neighbours' couplings up to about 4 meV too far in favour of the order that it started from. With couplings as weak as these, that can decide whether the order is stable, and raise its temperature and its magnons' energies and speeds.", "The remaining notes are on the crystal's structure and ground state.", "The magnetic order is undecided, since the states that were compared may fill their orbitals differently.", "An earlier run with moments ended about 28 meV per atom below the ground state that is given, in a state of the electrons that the final runs didn't find again. So the crystal's energy is probably too high by about that, and the differences between its magnetic orders are in doubt."]}, "run_times": {"this_property": ["r²SCAN single point (12 atoms, 81 k-points, spin-polarised, light settings): 94 s on 4 vCPUs (Intel Xeon).", "r²SCAN single point with exchange couplings (12 atoms, 324 k-points, spin-polarised): 43 min on 16 vCPUs (Intel Xeon).", "UppASD, classical Heisenberg Monte Carlo temperature scan with the model's ground state (2 spins and 74 couplings per cell, supercells of some thousands of spins): 37 s on 16 vCPUs (AMD EPYC).", "Together these used 12 vCPU-hours."]}}